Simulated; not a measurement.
{"series": "Wet etching of Si(SiH₃)₂(OH)–SiH₃, with 2 further water molecules", "what_changes": "the etchant", "about": "These values are gathered from the members' own records, and the series may have further members that aren't given here. A pair of members is compared in the methods that have both. The methods disagree on it if two put it in opposite orders, each by more than any stated margin, and it's otherwise too close to tell if one is within that margin. Signs are counted likewise. A percentage is null where the mean size is within the margin. Agreement between methods doesn't show that they're right.", "quantities": [{"quantity": "the free-energy barrier at 25 °C, in kJ/mol, as the largest rise from the separate reactants, their complex or an intermediate", "methods_and_checks": ["Each cluster is a free molecule, whose name gives the bond that breaks after a dash, or as atoms 1 and 2 of its SMILES, and one step's rate isn't a film's etch rate. The functionals' values are def2-TZVPD single points by PySCF 2.15.1, in SMD water unless another continuum is named, on B3LYP-D4's structures, which a learned potential proposed, and with B3LYP-D4's vibrations. Any CCSD(T) is Psi4 1.11's DLPNO, with MP2's correction to the basis limit and ωB97M-V's solvation. The separate reactants are the cluster alone, and the etchant with its waters, each at 1 mol/L but for water, which is pure. Every method's barrier is along the path whose top is the lowest found by ωB97M-V, though it may start from a minimum beside that path, and every method's highest free energy is on that same path, which needn't be the lowest by the other methods. These calculations missed their check against measurements. ωB97M-V's barriers are 13 kJ/mol (17%) off on average for molecules in water, and order 49 of 53 clearly different pairs rightly, but its differences are about as far off as the measured ones are large. Against films' etch rates it's 27 kJ/mol (30%) off for Si, Ge and their compounds, and 44 (54%) too low for metals' oxides. It orders only 24 of 35 clear pairs of films rightly, and wrongly makes nitride faster than silica in dilute HF, and Ge slower than Si in H₂O₂.", {"for": ["OH⁻"], "about": "Water's own path also runs in such a bath, so a barrier above water's doesn't mean that this etchant slows the step."}, {"for": ["H₂O₂, as an oxidant", "HO₂⁻, as an oxidant"], "about": "In our oxidations by peroxides, ωB97M-V is on average 14 kJ/mol (about 12% of the barrier) above CCSD(T) at 100 highest saddles whose O–O is over 1.7 Å, by up to 49, but on average level with it at 292 shorter ones. So a barrier with a long O–O is probably too high, and its choice between two mechanisms with unlike O–O lengths is unreliable."}, {"for": ["H₂O₂, as an oxidant", "HO₂⁻, as an oxidant"], "about": "The products' complex is the lowest oxidised form that was found, which may lie further steps beyond the last saddle."}], "members": [{"member": "water", "note": "Direct.", "ωB97M-V": 119.4, "PBE0-D3(BJ)": 118.6, "r²SCAN-D4": 111.7, "LC-ωPBE-D3(BJ)": 135.1, "CCSD(T)": 136.9, "ωB97M-V in C-PCM": 129.0}, {"member": "OH⁻", "note": "Associative.", "ωB97M-V": 54.5, "PBE0-D3(BJ)": 62.4, "r²SCAN-D4": 60.0, "LC-ωPBE-D3(BJ)": 60.6, "CCSD(T)": 64.0, "ωB97M-V in C-PCM": 54.6}, {"member": "HF", "note": "Associative.", "ωB97M-V": 105.9, "PBE0-D3(BJ)": 109.2, "r²SCAN-D4": 102.8, "LC-ωPBE-D3(BJ)": 124.7, "CCSD(T)": 121.1, "ωB97M-V in C-PCM": 120.6}, {"member": "F⁻", "note": "Associative.", "ωB97M-V": 44.9, "PBE0-D3(BJ)": 55.5, "r²SCAN-D4": 53.4, "LC-ωPBE-D3(BJ)": 67.5, "CCSD(T)": 54.6, "ωB97M-V in C-PCM": 40.0}, {"member": "HF₂⁻", "note": "Associative.", "ωB97M-V": 82.7, "PBE0-D3(BJ)": 89.8, "r²SCAN-D4": 83.7, "LC-ωPBE-D3(BJ)": 106.5, "CCSD(T)": 91.9, "ωB97M-V in C-PCM": 78.5}, {"member": "H₂O₂, as an oxidant", "note": "Oxidation in several steps.", "ωB97M-V": 115.5, "PBE0-D3(BJ)": 102.3, "r²SCAN-D4": 79.6, "LC-ωPBE-D3(BJ)": 135.7, "CCSD(T)": 121.9, "ωB97M-V in C-PCM": 120.2}, {"member": "HO₂⁻, as an oxidant", "note": "Oxidation in several steps.", "ωB97M-V": 21.9, "PBE0-D3(BJ)": 33.4, "r²SCAN-D4": 29.9, "LC-ωPBE-D3(BJ)": 43.3, "CCSD(T)": 27.9, "ωB97M-V in C-PCM": 22.1}], "agreement": {"margin": 4.0, "all methods": {"on_each_member's_sign": {"agree": 7, "disagree": 0}, "on_each_pair's_order": {"agree": 17, "disagree": 3, "too_close_to_tell": 1}}, "PBE0-D3(BJ) against ωB97M-V": {"on_each_member's_sign": {"agree": 7, "disagree": 0}, "on_each_pair's_order": {"agree": 19, "disagree": 1, "too_close_to_tell": 1}, "mean_difference": 3.77, "mean_absolute_difference_as_percent_of_the_mean_size": 10.0, "mean_absolute_difference_in_changes_between_members_as_percent_of_their_mean_size": 20.9}, "r²SCAN-D4 against ωB97M-V": {"on_each_member's_sign": {"agree": 7, "disagree": 0}, "on_each_pair's_order": {"agree": 18, "disagree": 2, "too_close_to_tell": 1}, "mean_difference": -3.39, "mean_absolute_difference_as_percent_of_the_mean_size": 12.8, "mean_absolute_difference_in_changes_between_members_as_percent_of_their_mean_size": 35.7}, "LC-ωPBE-D3(BJ) against ωB97M-V": {"on_each_member's_sign": {"agree": 7, "disagree": 0}, "on_each_pair's_order": {"agree": 19, "disagree": 1, "too_close_to_tell": 1}, "mean_difference": 18.4, "mean_absolute_difference_as_percent_of_the_mean_size": 23.6, "mean_absolute_difference_in_changes_between_members_as_percent_of_their_mean_size": 14.3}, "CCSD(T) against ωB97M-V": {"on_each_member's_sign": {"agree": 7, "disagree": 0}, "on_each_pair's_order": {"agree": 19, "disagree": 0, "too_close_to_tell": 2}, "mean_difference": 10.5, "mean_absolute_difference_as_percent_of_the_mean_size": 13.5, "mean_absolute_difference_in_changes_between_members_as_percent_of_their_mean_size": 10.8}, "ωB97M-V in C-PCM against ωB97M-V": {"on_each_member's_sign": {"agree": 7, "disagree": 0}, "on_each_pair's_order": {"agree": 19, "disagree": 0, "too_close_to_tell": 2}, "mean_difference": 2.89, "mean_absolute_difference_as_percent_of_the_mean_size": 7.0, "mean_absolute_difference_in_changes_between_members_as_percent_of_their_mean_size": 18.8}}}, {"quantity": "the path's highest free energy above the separate reactants at 25 °C, in kJ/mol", "methods_and_checks": ["Each cluster is a free molecule, whose name gives the bond that breaks after a dash, or as atoms 1 and 2 of its SMILES, and one step's rate isn't a film's etch rate. The functionals' values are def2-TZVPD single points by PySCF 2.15.1, in SMD water unless another continuum is named, on B3LYP-D4's structures, which a learned potential proposed, and with B3LYP-D4's vibrations. Any CCSD(T) is Psi4 1.11's DLPNO, with MP2's correction to the basis limit and ωB97M-V's solvation. The separate reactants are the cluster alone, and the etchant with its waters, each at 1 mol/L but for water, which is pure. Every method's barrier is along the path whose top is the lowest found by ωB97M-V, though it may start from a minimum beside that path, and every method's highest free energy is on that same path, which needn't be the lowest by the other methods. These calculations missed their check against measurements. ωB97M-V's barriers are 13 kJ/mol (17%) off on average for molecules in water, and order 49 of 53 clearly different pairs rightly, but its differences are about as far off as the measured ones are large. Against films' etch rates it's 27 kJ/mol (30%) off for Si, Ge and their compounds, and 44 (54%) too low for metals' oxides. It orders only 24 of 35 clear pairs of films rightly, and wrongly makes nitride faster than silica in dilute HF, and Ge slower than Si in H₂O₂.", {"for": ["OH⁻"], "about": "Water's own path also runs in such a bath, so a barrier above water's doesn't mean that this etchant slows the step."}, {"for": ["H₂O₂, as an oxidant", "HO₂⁻, as an oxidant"], "about": "In our oxidations by peroxides, ωB97M-V is on average 14 kJ/mol (about 12% of the barrier) above CCSD(T) at 100 highest saddles whose O–O is over 1.7 Å, by up to 49, but on average level with it at 292 shorter ones. So a barrier with a long O–O is probably too high, and its choice between two mechanisms with unlike O–O lengths is unreliable."}, {"for": ["H₂O₂, as an oxidant", "HO₂⁻, as an oxidant"], "about": "The products' complex is the lowest oxidised form that was found, which may lie further steps beyond the last saddle."}], "members": [{"member": "water", "ωB97M-V": 119.4, "PBE0-D3(BJ)": 118.6, "r²SCAN-D4": 111.7, "LC-ωPBE-D3(BJ)": 135.1, "CCSD(T)": 136.9, "ωB97M-V in C-PCM": 129.0}, {"member": "OH⁻", "ωB97M-V": 25.0, "PBE0-D3(BJ)": 30.9, "r²SCAN-D4": 25.2, "LC-ωPBE-D3(BJ)": 33.3, "CCSD(T)": 30.3, "ωB97M-V in C-PCM": 17.6}, {"member": "HF", "ωB97M-V": 105.9, "PBE0-D3(BJ)": 109.2, "r²SCAN-D4": 102.8, "LC-ωPBE-D3(BJ)": 124.7, "CCSD(T)": 121.1, "ωB97M-V in C-PCM": 120.6}, {"member": "F⁻", "ωB97M-V": 44.9, "PBE0-D3(BJ)": 52.9, "r²SCAN-D4": 48.0, "LC-ωPBE-D3(BJ)": 67.5, "CCSD(T)": 54.6, "ωB97M-V in C-PCM": 40.0}, {"member": "HF₂⁻", "ωB97M-V": 82.7, "PBE0-D3(BJ)": 89.8, "r²SCAN-D4": 83.7, "LC-ωPBE-D3(BJ)": 106.5, "CCSD(T)": 91.9, "ωB97M-V in C-PCM": 78.5}, {"member": "H₂O₂, as an oxidant", "ωB97M-V": 115.5, "PBE0-D3(BJ)": 102.3, "r²SCAN-D4": 79.6, "LC-ωPBE-D3(BJ)": 135.7, "CCSD(T)": 121.9, "ωB97M-V in C-PCM": 120.2}, {"member": "HO₂⁻, as an oxidant", "ωB97M-V": 17.9, "PBE0-D3(BJ)": 24.1, "r²SCAN-D4": 16.7, "LC-ωPBE-D3(BJ)": 42.4, "CCSD(T)": 22.7, "ωB97M-V in C-PCM": 9.8}], "agreement": {"margin": 4.0, "all methods": {"on_each_member's_sign": {"agree": 7, "disagree": 0}, "on_each_pair's_order": {"agree": 17, "disagree": 3, "too_close_to_tell": 1}}, "PBE0-D3(BJ) against ωB97M-V": {"on_each_member's_sign": {"agree": 7, "disagree": 0}, "on_each_pair's_order": {"agree": 19, "disagree": 1, "too_close_to_tell": 1}, "mean_difference": 2.36, "mean_absolute_difference_as_percent_of_the_mean_size": 8.7, "mean_absolute_difference_in_changes_between_members_as_percent_of_their_mean_size": 15.1}, "r²SCAN-D4 against ωB97M-V": {"on_each_member's_sign": {"agree": 7, "disagree": 0}, "on_each_pair's_order": {"agree": 18, "disagree": 2, "too_close_to_tell": 1}, "mean_difference": -6.23, "mean_absolute_difference_as_percent_of_the_mean_size": 10.2, "mean_absolute_difference_in_changes_between_members_as_percent_of_their_mean_size": 25.2}, "LC-ωPBE-D3(BJ) against ωB97M-V": {"on_each_member's_sign": {"agree": 7, "disagree": 0}, "on_each_pair's_order": {"agree": 19, "disagree": 1, "too_close_to_tell": 1}, "mean_difference": 19.1, "mean_absolute_difference_as_percent_of_the_mean_size": 26.2, "mean_absolute_difference_in_changes_between_members_as_percent_of_their_mean_size": 12.6}, "CCSD(T) against ωB97M-V": {"on_each_member's_sign": {"agree": 7, "disagree": 0}, "on_each_pair's_order": {"agree": 19, "disagree": 0, "too_close_to_tell": 2}, "mean_difference": 9.73, "mean_absolute_difference_as_percent_of_the_mean_size": 13.3, "mean_absolute_difference_in_changes_between_members_as_percent_of_their_mean_size": 11.2}, "ωB97M-V in C-PCM against ωB97M-V": {"on_each_member's_sign": {"agree": 7, "disagree": 0}, "on_each_pair's_order": {"agree": 19, "disagree": 0, "too_close_to_tell": 2}, "mean_difference": 0.629, "mean_absolute_difference_as_percent_of_the_mean_size": 10.5, "mean_absolute_difference_in_changes_between_members_as_percent_of_their_mean_size": 20.5}}}, {"quantity": "the free energy of the whole reaction with the neutral reagent, between separate molecules with no explicit water at 25 °C, in kJ/mol", "methods_and_checks": ["Each cluster is a free molecule, whose name gives the bond that breaks after a dash, or as atoms 1 and 2 of its SMILES, and one step's rate isn't a film's etch rate. The functionals' values are def2-TZVPD single points by PySCF 2.15.1, in SMD water unless another continuum is named, on B3LYP-D4's structures, which a learned potential proposed, and with B3LYP-D4's vibrations. Any CCSD(T) is Psi4 1.11's DLPNO, with MP2's correction to the basis limit and ωB97M-V's solvation. The separate reactants are the cluster alone, and the etchant with its waters, each at 1 mol/L but for water, which is pure.", "Against eight measured equilibria, ωB97M-V's net reactions are 28 kJ/mol (109%) too favourable for the four in which HF replaces a borate's OH, and 6 (47%) off on average for the rest.", {"for": ["HF"], "about": "Against the NBS tables (Wagman et al., J. Phys. Chem. Ref. Data 11, Suppl. 2, 1982), ωB97M-V in SMD hydrates a lone HF 14 kJ/mol (43%) too weakly, and a water 4 kJ/mol (16%) too strongly, which by itself makes the side with HF too high."}], "members": [{"member": "water", "ωB97M-V": -99.7, "PBE0-D3(BJ)": -76.8, "r²SCAN-D4": -91.1, "LC-ωPBE-D3(BJ)": -84.8, "CCSD(T)": -93.1, "ωB97M-V in C-PCM": -104.0}, {"member": "HF", "ωB97M-V": -133.3, "PBE0-D3(BJ)": -108.3, "r²SCAN-D4": -126.1, "LC-ωPBE-D3(BJ)": -116.9, "CCSD(T)": -126.3, "ωB97M-V in C-PCM": -134.7}, {"member": "H₂O₂, as an oxidant", "ωB97M-V": -517.2, "PBE0-D3(BJ)": -489.3, "r²SCAN-D4": -503.6, "LC-ωPBE-D3(BJ)": -505.8, "CCSD(T)": -525.8, "ωB97M-V in C-PCM": -519.5}], "agreement": {"margin": 4.0, "all methods": {"on_each_member's_sign": {"agree": 3, "disagree": 0}, "on_each_pair's_order": {"agree": 3, "disagree": 0}}, "PBE0-D3(BJ) against ωB97M-V": {"on_each_member's_sign": {"agree": 3, "disagree": 0}, "on_each_pair's_order": {"agree": 3, "disagree": 0}, "mean_difference": 25.3, "mean_absolute_difference_as_percent_of_the_mean_size": 10.1, "mean_absolute_difference_in_changes_between_members_as_percent_of_their_mean_size": 1.2}, "r²SCAN-D4 against ωB97M-V": {"on_each_member's_sign": {"agree": 3, "disagree": 0}, "on_each_pair's_order": {"agree": 3, "disagree": 0}, "mean_difference": 9.8, "mean_absolute_difference_as_percent_of_the_mean_size": 3.9, "mean_absolute_difference_in_changes_between_members_as_percent_of_their_mean_size": 1.5}, "LC-ωPBE-D3(BJ) against ωB97M-V": {"on_each_member's_sign": {"agree": 3, "disagree": 0}, "on_each_pair's_order": {"agree": 3, "disagree": 0}, "mean_difference": 14.2, "mean_absolute_difference_as_percent_of_the_mean_size": 5.7, "mean_absolute_difference_in_changes_between_members_as_percent_of_their_mean_size": 1.2}, "CCSD(T) against ωB97M-V": {"on_each_member's_sign": {"agree": 3, "disagree": 0}, "on_each_pair's_order": {"agree": 3, "disagree": 0}, "mean_difference": 1.67, "mean_absolute_difference_as_percent_of_the_mean_size": 3.0, "mean_absolute_difference_in_changes_between_members_as_percent_of_their_mean_size": 3.7}, "ωB97M-V in C-PCM against ωB97M-V": {"on_each_member's_sign": {"agree": 3, "disagree": 0}, "on_each_pair's_order": {"agree": 3, "disagree": 0}, "mean_difference": -2.67, "mean_absolute_difference_as_percent_of_the_mean_size": 1.1, "mean_absolute_difference_in_changes_between_members_as_percent_of_their_mean_size": 0.7}}}]}